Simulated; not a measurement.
{"film": "amorphous In–Ga–Zn oxide (In:Ga:Zn = 1:1:2)", "defect": "one added H", "method": "Plane-wave PAW DFT in VASP 6.6.1, with the potentials In_d, Ga_d_GW, Zn, O and H, at 450 eV, in a periodic amorphous cell of about 72 metal atoms, made self-consistent at the one k-point (¼, ¼, ¼). Each run begins with a rough one in PBEsol, which in a charged cell gives a BRMIX warning, as it starts from neutral atoms. Every run is a single point at a structure that r²SCAN relaxed in our DFT code, in a cell that a learned potential had quenched. A defect's structure is a minimum from a search about one site. It needn't be the lowest there, nor its charge the stable one. The cell has one defect for about 100 O, and a uniform background cancels any charge. Its O are matched to the perfect film's by the least movement, which also names any vacant site, and a distance from the defect is from the nearest of that site and its H. r²SCAN and LAK are meta-GGAs, and HSE06 is a screened hybrid. A shift is a core electron's binding energy, as XPS sees it, less its element's mean in the perfect cell. An initial-state shift has no hole, and is that of the depth of r²SCAN's 1s level, for the metals too. A shift with the hole comes from the cost in total energy of taking an electron from one atom's O 1s, In 3d, Ga 2p or Zn 2p shell and out of the cell, while the valence electrons relax, without spin, and the atoms and the other core electrons are held. That cost less the 1s level's depth is set against its mean over eight O, or two atoms of that metal, drawn at random from the perfect cell, and the difference is added to the initial-state shift. A defect's cell is aligned with the perfect one on the levels of the half of the atoms that lie furthest from the defect. The atoms described are any hydroxyl's O, the nearest metal to any H on metal and, where electrons are trapped, the nearby metal or pair of metals whose spheres gain most s electrons in r²SCAN. Beside an H, those must also match the metals that hold the electrons in our DFT code. If that leaves no O or no metal, the most changed one is added, which is that within 4 Å whose 1s level the defect moves most, up or down. In, Ga and Zn count as bonded to O within 2.65, 2.35 and 2.5 Å, and to H within 2.45, 2.2 and 2.25, and H to O within 1.3.", "film's_making": "The film is modelled by 8 cubic, periodic and stoichiometric cells of 162 atoms, with no surface and no hydrogen of their own. A learned potential cooled each from a melt, at 30 K/ps from 1,900 to 700 K, at no pressure. Most compositions were cooled more slowly, but those like this one then tend to crystallise. r²SCAN relaxed the cells to zero pressure, though a cube keeps a shear stress of about 1 GPa, and aged them: it put a vacancy (neutral, and +2) or a proton at each O, or a hydride beside each metal atom, relaxed, undid that and relaxed again, and kept any form that was over 0.04 eV lower with no O–O or metal–metal bond. A wider search can still find lower ones. A sputtered or ALD film isn't made so, and its structure may differ.", "known_errors": "An initial-state shift can have the wrong sign beside a defect: in our first 450 or so defects, r²SCAN's hole added 0.4 to 1.0 eV at a hydroxyl, and took 0.3 to 1.0 eV from a metal with trapped electrons, 0.2 ± 0.1 from a hydride's metal and 0.1 ± 0.2 from an O beside a vacancy. Beside a charged defect that was alone, with no free carriers, the shifts would be roughly 0.2 eV higher for each positive charge and lower for each negative one, which can be 100% of them, and that isn't added. The few drawn atoms leave the zero of the shifts with a hole unsure by about 0.04 eV, or 8% of a shift of 0.5 eV. In five defects' cells, a cutoff of 600 eV or four k-points moved r²SCAN's shifts by at most 0.01 eV, or 2% of their mean size. Between gases, such shifts were within about 5% of those of PySCF with all electrons, though each metal had only two or three gases. No larger cell was tried, and no second code has repeated a film.", "lab_check": "Against hydroxyls' measured O 1s shifts in eight crystalline hydroxides and oxyhydroxides, r²SCAN's were 14% (0.16 eV) off on average, mostly too small, which passes our bar of 25%. LAK's and HSE06's were 12% off. In amorphous InGaZnO₄, ZnGa₂O₄ and ZnAl₂O₄, seven separations of O 1s from a metal's line, less the same in that metal's own oxide, were 92% (0.23 eV) off in r²SCAN, which misses that bar, though the sources themselves scatter by 0.1 to 0.3 eV. The shifts of metal–metal bonds in GaSe and InSe had the right sign and were 33% too small, but are too few for a test. No shift at a vacancy or a hydride was checked.", "series": "XPS shifts: added H atoms in amorphous In–Ga–Zn oxide (In:Ga:Zn = 1:1:2)", "cell": {"name": "cell 7, site 125", "atoms_with_no_defect": "In18 Ga18 Zn36 O90", "side_Å": 12.91, "film's_density_g/cm³": 5.67}, "charge": "−1", "hydrogen_is": "H on metal", "atoms_within_4_Å_of_the_defect_or_described_below,_by_their_numbers_in_this_cell,_xyz_in_Å": "H 162: 0.00 0.00 0.00; Zn 39: -1.12 -0.45 1.12; Ga 30: 1.64 -0.18 -0.52; O 152: 1.07 1.06 -1.91; O 99: 1.83 -1.49 0.95; O 160: -1.13 -2.46 1.16; O 125: -2.94 -0.42 0.47; O 133: 0.97 2.90 0.31; O 150: 2.97 0.77 0.41; O 90: -1.12 0.46 2.87; O 73: 2.72 -1.12 -1.73; Ga 27: 1.36 2.82 -1.50; In 0: 0.89 -3.32 0.88; In 11: 2.47 -0.34 2.58; Zn 50: -2.87 -2.27 -0.03; Ga 23: 2.55 2.45 1.14; Zn 51: 0.22 1.13 -3.59; O 107: -0.73 -2.62 -2.89", "about_this_form": ["This form came from a search for H on metal, which usually isn't the lowest at this charge: in r²SCAN a hydroxyl beside a metal–metal bond is often lower."], "atoms": [{"line": "O 1s of atom 99", "is": "the most changed O within 4 Å", "neighbours_(and_how_many_O_each_metal_has)": "Ga at 1.98 Å (4 O), In at 2.06 Å (6 O), In at 2.09 Å (5 O)", "from_the_defect_Å": 2.55, "in_the_perfect_film": "Ga at 1.90 Å (4 O), Zn at 2.20 Å (4 O), In at 2.24 Å (6 O), In at 2.25 Å (5 O)", "moved_from_there_Å": 0.97, "initial-state_shift_in_r²SCAN_eV": -0.34, "of_which_the_change_from_the_perfect_film_eV": -1.22, "shift_with_the_hole_eV": {"r²SCAN": -0.48, "LAK": -0.47, "HSE06": -0.47}}, {"line": "Zn 2p of atom 39", "is": "the nearest metal to an H on metal", "neighbours": "O at 1.93, 1.97 and 2.01 Å; H at 1.65 Å; nearest metal Zn at 2.77 Å", "from_the_defect_Å": 1.65, "in_the_perfect_film": "O at 1.94, 1.94, 1.97 and 2.20 Å; nearest metal Zn at 2.81 Å", "moved_from_there_Å": 0.22, "initial-state_shift_in_r²SCAN_eV": 0.15, "of_which_the_change_from_the_perfect_film_eV": -0.07, "shift_with_the_hole_eV": {"r²SCAN": -0.15, "LAK": -0.19, "HSE06": -0.13}}], "other_atoms_within_4_Å": {"columns": "the atom (and its neighbours), its distance from the defect in Å, its initial-state shift in r²SCAN, and the change in that from the perfect film, in eV", "rows": ["Ga 30 (4 O and 1 H, was 4 O) 1.73 0.01 -0.35", "O 152 (Ga2Zn) 2.43 -0.08 -0.65", "O 160 (In2Zn2) 2.94 -0.28 -0.09", "O 125 (InZn2) 3.01 -0.76 -0.16", "O 133 (Ga2Zn) 3.07 -0.21 -0.10", "O 150 (InGa2Zn) 3.10 -0.26 -0.46", "O 90 (Ga2Zn) 3.11 0.28 -0.15", "O 73 (InGaZn) 3.41 -0.14 -0.38", "Ga 27 (4 O) 3.48 -0.22 -0.25", "In 0 (6 O) 3.54 -0.09 -0.56", "In 11 (5 O) 3.58 0.28 -0.36", "Zn 50 (4 O) 3.66 0.14 0.08", "Ga 23 (4 O) 3.72 -0.20 -0.20", "Zn 51 (4 O) 3.77 0.56 -0.12", "O 107 (Ga2Zn) 3.97 0.23 -0.01"]}, "initial-state_shifts_in_r²SCAN_of_the_cell's_90_O": {"mean_change_from_the_perfect_film_of_the_9_within_4_Å_eV": -0.36, "greatest_eV": {"here": 0.79, "at_the_same_sites_in_the_perfect_film": 0.88}, "number_over_+0.8_eV": {"here": 0, "at_the_same_sites_in_the_perfect_film": 2}}, "rough_addition_to_the_shifts_beside_the_defect_if_it_were_alone,_with_no_background_or_free_carriers,_as_a_point_charge_in_the_film's_calculated_static_permittivity_eV": -0.23, "mean_seconds_for_one_hole_on_16_vCPUs,_with_the_last_two_starting_from_r²SCAN's_orbitals": {"the start in PBEsol": 360, "r²SCAN": 594, "LAK": 624, "HSE06": 3227}, "run_times": ["r²SCAN ground state, with core levels and field gradients, in VASP, 2 runs (162 to 163 atoms): 583 to 710 s each on 16 vCPUs (AMD EPYC).", "single points with a core hole in r²SCAN, then LAK, then HSE06, in VASP, 2 runs (163 atoms): 4,446 to 5,167 s each on 16 vCPUs (AMD EPYC).", "LAK ground state, with core levels and field gradients, in VASP (163 atoms): 555 s on 16 vCPUs (AMD EPYC).", "HSE06 ground state, with core levels and field gradients, in VASP (163 atoms): 2,743 s on 16 vCPUs (Intel Xeon)."]}